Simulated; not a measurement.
{"formula": "RuGa2", "space_group": "Fddd", "property": "point defect", "of": {"defect": "interstitial H"}, "method": {"name": "r²SCAN supercell at one k-point, searched from several starting structures in PBEsol, corrected for its size, and set against HSE06's band edges", "program": "VASP 6.6.1, with our DFT code for the band edges and the permittivity, and pydefect 0.10.1 for the correction", "known_error": "Hydrogen's levels were 0.07 eV from measured ones on average in eight semiconductors; formation energies were 0.5 eV off for Schottky and Frenkel pairs, nearly all in halides, and a like calculation of neutral oxygen vacancies was 0.8 eV off."}, "notes": ["Charges from +1 to −1 were calculated, in a supercell of 48 atoms whose images lie 9.5 Å apart. There, at one mean-value k-point, away from Γ, VASP relaxed eleven defect structures with PBEsol, and then, with r²SCAN, the best at each charge that the defect held. A relaxation stops, often at its first step in the second functional, once it is predicted to gain under 4 meV more in the first or 8 meV in the second, and that gain is counted. One that runs out of steps may have up to 50 meV left. The size correction (after Kumagai and Oba) uses a static permittivity of 39 to 95 by axis.", "This method can miss carriers that trap themselves on low-spin Co in its oxides, so it may miss one on Ru here, and a shallow level may in truth be deep.", "H₂ is taken as no richer than at 1000 K and 1 bar, and all else is at 0 K.", "Only the nearest neighbours are listed, so longer bonds may be left out.", "The remaining notes are on the crystal's structure and ground state.", "In an intermetallic compound, boride, carbide or silicide of a transition metal, the gap in r²SCAN can be too wide as well as too narrow."], "structure": {"origin_choice": 2, "cell": {"a": 4.726, "b": 8.186, "c": 8.682}, "sites": [["Ru", "8a", 0.125, 0.125, 0.125], ["Ga", "16f", 0.125, 0.4556, 0.125]], "relaxed_in": "r²SCAN", "starting_structure": "a calculated one from the Materials Project"}, "values": {"host_band_gap_eV": 0.58, "stable_charges": [1, 0], "transition_levels": [{"charges": "+1/0", "above_valence_band_eV": 0.58, "below_conduction_band_eV": 0.01, "kind": "shallow donor"}], "formation_energy_with_fermi_level_at_valence_band_top_eV": {"+1": 1.56, "0": 2.13}, "formation_energy_with_fermi_level_in_mid_gap_eV": 1.85, "growth_for_these_energies": {"favours_the_defect": "most", "chemical_potentials_from_elements_at_0_K_eV": {"H": -0.71}, "in_equilibrium_with": ["H₂ gas at 1000 K and 1 bar"]}}, "ground_state": {"method": "r²SCAN", "program": "our DFT code", "energy_above_hull_meV_per_atom": 0, "magnetic_order": "none"}, "notes_on_the_results": {"notes": ["Aligned by the mean electrostatic potential, HSE06's valence-band top lies 0.12 eV below r²SCAN's, and its conduction-band bottom 0.19 eV above r²SCAN's, whose gap is 0.28 eV with the supercell's settings. Unless it is said below, a deep level stays put while those edges move, so its depth changes by that edge's shift.", "The level (+1/0) is shallow: no deeper state of its electron was found by a search that began in PBEsol, and a hydrogen-like model with a calculated band mass of 2.3 free-electron masses binds it by under 0.01 eV.", "At a charge of +1, it has 2 Ru at 1.75 to 1.78 Å and 2 Ga at 1.92 Å."]}, "run_times": {"this_property": ["Our DFT code, r²SCAN single point (6 atoms, 5×5×5 k-mesh): 5 s on 4 vCPUs (AMD EPYC).", "Our DFT code, HSE06 single point with band energies (6 atoms, 6×6×6 k-mesh, bands at 5 k-points): 66 s on 16 vCPUs (AMD EPYC).", "Our DFT code, r²SCAN single point with band energies (6 atoms, 6×6×6 k-mesh, bands at 4 k-points): 6 s on 4 vCPUs (AMD EPYC).", "Our DFT code, r²SCAN DFPT Γ-point phonons, permittivity and Born charges with their ground state (6 atoms, 256 k-points, 11×11×11 k-mesh for the density and further k-points of its own for the field's response): 62 s on 16 vCPUs (AMD EPYC).", "pydefect, finite-size charge corrections, 11 runs: 2 to 3 s each on 4 vCPUs (AMD EPYC), summing to 32 s.", "Its runs, timed or not, include those on the perfect crystal, and any on an element, but not those behind its hull of competing phases."]}}